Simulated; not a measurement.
{"formula": "C12H9Cl2N5OZn2", "space_group": "C2/c", "property": "refractive index and optical absorption", "method": {"name": "r²SCAN+rVV10 by independent particles, moved to HSE06's gap, without excitons, local fields, phonons or spin–orbit coupling", "program": "dft", "known_error": "In our tests on 54 crystals with direct gaps over 1.2 eV, it missed the refractive index measured below the gap by 3% on average, while Abbe numbers were about a quarter too high, and absorption near the edge was often only half the measured."}, "notes": ["Local fields would lower the index and the absorption most for light polarised perpendicular to its chains.", "Coordinates of k are in the reciprocal axes of the conventional cell.", "The remaining notes are on the crystal's structure and ground state.", "The gap in r²SCAN+rVV10 is typically 20 to 30% too narrow, by our tests."], "structure": {"cell": {"a": 12.065, "b": 7.774, "c": 15.527, "beta": 104.2}, "sites": [["Zn", "8f", 0.0526, 0.1615, 0.1641], ["C", "8f", 0.0128, 0.2067, 0.5304], ["C", "8f", 0.0259, 0.2328, 0.6903], ["C", "8f", 0.0621, 0.2845, 0.6112], ["C", "8f", 0.1246, 0.3645, 0.4581], ["C", "8f", 0.1443, 0.4118, 0.6134], ["C", "8f", 0.1756, 0.4515, 0.5356], ["O", "4e", 0, 0.2948, 0.25], ["N", "4e", 0, 0.6597, 0.25], ["N", "8f", 0.016, 0.0677, 0.711], ["N", "8f", 0.0436, 0.245, 0.4556], ["H", "4e", 0, 0.421, 0.25], ["H", "8f", 0.0567, 0.1156, 0.9756], ["H", "8f", 0.1466, 0.3923, 0.3959], ["H", "8f", 0.1832, 0.4766, 0.6754], ["H", "8f", 0.2376, 0.4486, 0.0341], ["Cl", "8f", 0.2288, 0.1545, 0.1461]], "relaxed_in": "r²SCAN+rVV10", "starting_structure": "a measured one from the Crystallography Open Database"}, "values": {"refractive_index_at_long_wavelengths": 1.8, "electronic_permittivity": 3.23, "refractive_index_at_589_nm": 1.84, "refractive_index_at_589_nm_by_polarisation": {"at 29° from a": 1.72, "along b": 1.8, "at 15° from c": 2.0}, "birefringence_at_long_wavelengths": 0.253, "birefringence_at_589_nm": 0.287, "abbe_number": 23, "onset_of_direct_absorption_at_1_per_μm_eV": 4.29, "onset_above_band_gap_eV": 0.07, "onset_of_direct_absorption_at_10_per_μm_eV": 4.67, "direct_absorption_at_589_nm_per_μm": 0, "efficiency_of_an_ideal_solar_cell_0.5_μm_thick_by_direct_absorption_percent": 0.0}, "ground_state": {"method": "r²SCAN+rVV10", "program": "dft", "energy_above_hull_meV_per_atom": 196, "magnetic_order": "none"}, "notes_on_the_results": {"notes": ["Every transition is moved up by 0.81 eV, which makes the least direct gap 4.24 eV, as in HSE06. That is also its band gap, to within 0.02 eV.", "The transition across r²SCAN+rVV10's least direct gap, at the zone-boundary point k = (0.5, 0.5, 0), is forbidden or nearly so: its Kane energy 2|p|²/m is under 0.01 eV. The first transition at that point whose mean Kane energy is 1 eV or more lies 0.52 eV higher.", "Some polarisation reaches 1 per μm at 4.28 eV, and at 4.44 eV all of them do, a spread of 0.16 eV. The first polarisation lies at 33° from c and the last at 49° from c, 82° apart.", "Up to 11 eV, the mean ε₂, smoothed by 0.1 eV, has peaks of 3.3 at 4.8 eV, 2.9 at 5.4 eV, 3.3 at 6.7 eV and 1.7 at 8.5 eV.", "The onsets share the error of HSE06's gap. In our tests on crystals other than halides to which it gave 4 to 6 eV, HSE06 missed 14 measured band gaps by 0.4 eV on average, nearly always too narrow, and 28 edges of absorption by as much, either way."]}, "run_times": {"this_property": ["HSE06 single point with band energies (62 atoms, 9 k-points, bands at 6 k-points): 38 s on 16 vCPUs (AMD EPYC).", "r²SCAN+rVV10 single point with independent-particle optics (62 atoms, 30 k-points, 288 bands, k·p interpolation between the k-points): 61 s on 16 vCPUs (AMD EPYC).", "r²SCAN+rVV10 single point with independent-particle optics (62 atoms, 30 k-points, 1 k-point for the optics, 90 empty bands): 36 s on 16 vCPUs (AMD EPYC).", "Together these used 36 vCPU-minutes."]}}